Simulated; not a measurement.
{"formula": "Sc3GeTe2", "space_group": "C2/c", "property": "Bader charges", "method": {"name": "r²SCAN, with Bader's analysis of the density", "program": "our DFT code", "known_error": "In our tests on over 100 crystals, our DFT code's and VASP's mean charges of an element differed by 0.01 e in the median, and by about 0.3 e at most, in perchlorates, where our DFT code's match a calculation with all the electrons."}, "notes": ["A Bader charge is not an oxidation state: in a salt it's usually smaller, and in an alloy it also counts how the atoms share the space.", "Our own script averages the atoms' charges, and gives any maximum of the density on a bond between two like atoms of a non-metal or metalloid to those atoms.", "Electrons between the atoms, as in an electride, count as an atom's unless the density has a maximum there.", "The values leave out spin–orbit coupling."], "structure": {"cell": {"a": 7.136, "b": 12.201, "c": 7.039, "beta": 109.74}, "sites": [["Sc", "4c", 0.25, 0.25, 0], ["Sc", "8f", 0.2117, 0.072, 0.4942], ["Ge", "4e", 0, 0.9099, 0.25], ["Te", "4e", 0, 0.2587, 0.25], ["Te", "4e", 0, 0.5808, 0.25]], "relaxed_in": "r²SCAN", "starting_structure": "a calculated one from the Alexandria database"}, "values": {"mean_charges_e": {"Sc": 1.58, "Ge": -1.99, "Te": -1.37}, "mean_basin_volumes_Å3": {"Sc": 12.2, "Ge": 33.2, "Te": 37.2}}, "ground_state": {"method": "r²SCAN", "program": "our DFT code", "energy_above_hull_meV_per_atom": 18, "magnetic_order": "none"}, "notes_on_the_results": {"notes": ["The remaining notes are on the crystal's structure and ground state.", "The crystal lies 18 meV per atom above another structure of this formula, one from Alexandria in space group Fddd."]}, "run_times": {"this_property": ["Our DFT code, r²SCAN single point with Bader charges (12 atoms, 288 k-points): 24 s on 16 vCPUs (AMD EPYC)."]}}